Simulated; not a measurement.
{"property": "capture of carriers at a defect's level", "host": "zinc-blende GaAs", "formula": "GaAs", "space_group": "F-43m", "defect": "S on a site of As next to a vacancy of Ga", "symbol": "S_As–v_Ga", "level": "(-1/-2)", "series": ["Capture at the levels of S_As–v_Ga in zinc-blende GaAs", "Capture at the (-1/-2) level of S_As in zinc-blende GaAs, alone and with a neighbouring defect", "Capture at the (-1/-2) level of v_Ga in zinc-blende GaAs, alone and with a neighbouring defect"], "method": "Every value is calculated by DFT, and not measured, in our plane-wave PAW DFT code. Each is under its method's name: the screened hybrid HSE06; DD-r²SCAN, which is r²SCAN with a share of 1/ε∞ = 0.086 of unscreened exact exchange; the middle-range hybrid HISS; or plain r²SCAN, whose gap is too narrow. The cell has 216 sites, on r²SCAN's lattice, with one mean-value k-point and smooth cutoffs centred on 300 eV (HSE06 and HISS) and 360 eV (DD-r²SCAN and r²SCAN). The defect's runs and the band edges take large frozen cores for As. Each charge's start came from a search of many sites, shapes and spins in r²SCAN and HSE06, on an earlier build. HSE06 relaxed those starts. To find two states that a downhill path joins, one charge's structure is then given the other charge and relaxed. Each method relaxed both states at those spins, and followed each along the line through the minima, with closed shells kept unpolarised. Lower electronic states were searched for at both minima's structures, and not at the other points. The points take a looser SCF tolerance than the default, which moved a test's energy by under 0.2 meV. Where the carrier leaves its orbital on the defect, the difference of the two curves is extended as a straight line. Levels have Kumagai and Oba's correction (Phys. Rev. B 89, 195205), and count from that method's own band edges. The ions beyond the cell are added, as a second vibration that a point charge displaces, to the relaxation energies, Huang–Rhys factors, light, barriers and cross-sections. Cross-sections follow Alkauskas, Yan and Van de Walle (Phys. Rev. B 90, 075202), on each method's anharmonic curves. All take HSE06's electron–phonon coupling with the bands within 26 meV of the edge, uncorrected for the cell's charge, and a point charge's Sommerfeld factor at HSE06's harmonic mean mass. That analysis is by our own code. There is no spin–orbit coupling, dispersion term, vibrational entropy or narrowing of the gap by vibrations.", "lab_check": {"result": "This kind missed most of the marks that were set before it was compared with measurements. Only its levels passed. The figures are HSE06's, mostly for Si, Ge and GaN, and no gate oxide or silicon nitride was checked.", "levels": "Passed in HSE06 and DD-r²SCAN, and missed in the other two. 55 of 57 were found, and missed by 0.13 eV on average (10% of the gap), and by up to 0.67. DD-r²SCAN's missed by 0.13, HISS's by 0.18 and r²SCAN's by 0.28. Differences within a host missed by 0.14 eV, which is 90% of their mean size, though those over 0.2 eV had the right sign in 93% of pairs. The only three in oxides (Ga₂O₃ and ZnO) were all about 0.4 eV too shallow (34 to 71% of their depth). HSE06's gaps of GaN and AlN are 8% too narrow, and the other hybrids' 5 to 16% too wide. Oxides' gaps may be further off.", "light": "Missed. All 16 energies were too low, by 0.45 eV on average (17%; DD-r²SCAN's missed by 12% and HISS's by 11%) and by up to 1.3 in ZnO, though changes over 0.2 eV within a host all had the right sign. Ten widths in GaN were within 11% on average, but their order was unreliable."}, "known_error": "A random sample, of 69 levels of 25 defects, was repeated in HSE06 in a cell about twice as large, at one k-point. In gaps over 2 eV the levels moved by 0.3% of the gap on average, the relaxation energies by 1.5% of their mean and the barriers by 5% of theirs. In narrower gaps those were 1.3%, 7% and 27%, the last mostly in a few cases. Cross-sections typically moved under twofold, but at worst by over 10⁵ (in Ge). By the later, fuller set of those repeats, about one in nine distances between the minima, and one in seven Huang–Rhys factors, moved by 10% or more. Searching 26 crossings in all coordinates changed their barriers by about 20% of their mean, and lowered 5 by over 0.1 eV. In a small cell, VASP's HSE06 repeated 172 sums of the two relaxation energies to 0.3% of their mean in the wider gaps, and to 0.5% in the narrower. In one more it ended in another electronic state, and was 55% higher. A barrier that rests on an extended curve is rough. Searching 61 defects again, with three times the random moves, found a lower state at 7 of their 183 stable charges (4%).", "definitions": "Q is the mass-weighted distance along the straight line from the higher charge's minimum (x = 0) to the lower's (x = 1). A charge's relaxation energy is its energy at the other's structure above its own minimum. Its phonon energy is from the cell's curvature along Q about that minimum, and its Huang–Rhys factor counts the phonons in its relaxation. A barrier on the curves is the least classical energy at which the two states meet, with the carrier at its band's edge. Tunnelling or a crossing off the line can make a real activation energy far lower, and a repulsive centre's field adds to it. Marcus's is (released − λ)²/4λ, for the mean relaxation energy λ, where the two are within twofold. A capture is inverted if it releases more than the final charge's relaxation energy. Light's energies are vertical ones, between the level and that band's edge. They're given where they lie in the gap and both charges keep the carrier on the defect, and don't show that it glows. A width is at half height, for a Gaussian. It takes one vibration along the line for all those in the cell, and so is narrower than they would give wherever soft and stiff ones both take part. A cross-section is for direct capture by many phonons alone, into one final structure, and is the coefficient over √(3kT/m), with the density-of-states mass. It leaves out capture through excited or hydrogen-like states, other vibrations, Auger capture and light, so a real one can be far larger. The carrier is taken to be in its band, though many oxides trap holes by themselves. A host's atom between the sites, with an empty site beside it, has sometimes just swung aside by about 1 Å, with its bonds whole. A small v is a vacancy.", "band_gap_eV": {"HISS": 1.72}, "level_above_valence_band_eV": {"HISS": 0.7}, "longest_move_of_an_atom_Å": {"HISS": 0.32}, "part_of_each_relaxation_energy_from_ions_beyond_the_cell_eV": 0.01, "states": [{"charge": -1, "net_spin_μB": 1, "relaxation_energy_eV": {"HISS": 0.24}, "phonon_energy_meV": {"HISS": 12}, "Huang_Rhys_factor": {"HISS": 18.0}}, {"charge": -2, "net_spin_μB": 0, "relaxation_energy_eV": {"HISS": 0.38}, "phonon_energy_meV": {"HISS": 14}, "Huang_Rhys_factor": {"HISS": 27.0}}], "electron_capture": {"reaction": "S_As–v_Ga(-1) + e⁻ → S_As–v_Ga(-2)", "centre": "repulsive", "energy_released_eV": {"HISS": 1.02}, "emitted_light_eV": {"HISS": 0.64}, "its_width_at_0_K_eV": {"HISS": 0.18}, "absorbed_light_that_frees_the_carrier_eV": {"HISS": 1.25}}, "hole_capture": {"reaction": "S_As–v_Ga(-2) + h⁺ → S_As–v_Ga(-1)", "centre": "attractive", "energy_released_eV": {"HISS": 0.7}, "emitted_light_eV": {"HISS": 0.46}, "absorbed_light_that_frees_the_carrier_eV": {"HISS": 1.08}, "its_range_among_the_hybrids_in_decades": 1.2}, "agreement_between_methods": {"the_level_lies": {"in the gap's lower half": "HSE06, DD-r²SCAN, HISS and r²SCAN"}, "the_electron's_capture_is": {"inverted": "HSE06, DD-r²SCAN, HISS and r²SCAN"}, "the_hole's_capture_is": {"inverted": "HSE06, DD-r²SCAN, HISS and r²SCAN"}, "range_of_λ_among_the_hybrids_as_percent_of_its_mean": 86}, "host_crystal": {"primitive_cell_Å": ["2.8340 -2.8341 0.0000", "-2.8340 0.0000 -2.8340", "2.8340 2.8341 0.0000"], "supercell_matrix": [[3, 6, 3], [3, 0, 3], [3, 0, -3]], "nearest_image_Å": 17}, "run_times": ["HSE06 relaxation and search for lower electronic states in our DFT code, 3 runs (215 atoms): 32 to 38 s each on one H100.", "HSE06 in our DFT code: both charges' relaxations, the points of both curves, and the searches for lower electronic states (215 atoms): 240 s on one H100.", "HSE06 relaxation of the perfect supercell, and band edges in the primitive cell, in our DFT code (216 atoms): 13 s on one H200.", "HSE06 electron–phonon couplings with the band edges in our DFT code (215 atoms): 171 s on one H100.", "DD-r²SCAN in our DFT code: both charges' relaxations, the points of both curves, and the searches for lower electronic states (215 atoms): 357 s on one H100.", "DD-r²SCAN relaxation of the perfect supercell, and band edges in the primitive cell, in our DFT code (216 atoms): 17 s on one H100.", "HISS in our DFT code: both charges' relaxations, the points of both curves, and the searches for lower electronic states (215 atoms): 279 s on one H100.", "HISS relaxation of the perfect supercell, and band edges in the primitive cell, in our DFT code (216 atoms): 24 s on one H100.", "r²SCAN in our DFT code: both charges' relaxations, the points of both curves, and the searches for lower electronic states (215 atoms): 2,184 s on 32 vCPUs (AMD EPYC 9755).", "r²SCAN relaxation of the perfect supercell, and band edges in the primitive cell, in our DFT code (216 atoms): 34 s on 32 vCPUs (AMD EPYC)."]}